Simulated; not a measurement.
{"material": "amorphous SiO₂/largely crystalline HfO₂ with an oxide layer of W, at 10.9×10¹⁴ cations/cm²", "family": "thinner and thicker dipole layers between amorphous silica and largely crystalline hafnia", "design": {"dopant": "W", "codopant": null, "share": 50, "cations": 12}, "added_cations_1e14_per_cm2": {"W": 10.88}, "method": "Learned potentials made this structure. NEP89 quenched the two films, and PET-MAD relaxed them, and then, with every mass set to 25 u, melted the middle of the stack at 5000 K, held it at 3200 K for 4.5 ps, cooled it to 1400 K in 9 ps and then to 100 K, and relaxed it. r²SCAN at 500 eV (PAW, Γ point, dipole correction) then relaxed it for up to 12 steps, towards 0.12 eV/Å. Atoms tagged 0 stayed where the potentials put them, and those tagged 2 moved as one body. The undoped stacks' and crystalline oxides' values were calculated beforehand in the DFT code, with the same PAW files. A threshold shift is the vacuum step of a blank, which is the same stack with a layer of HfO₂, less this stack's. Each film's order is measured by the strongest Bragg peak of its outermost 12 cations, which is 1 in a perfect crystal. With only that many atoms, even a glass has a sizeable peak by chance. They are mostly atoms that are held during the melt, so either film can be less ordered nearer the layer. A cell counts only if a chain of bonds to oxygen joins the silica to the hafnia. By our own rule, a bond is within 1.25 times the sum of two covalent radii, or 3.1 Å for Ag, Cd, Hg, Tl, Pb, Bi and Po. This test wasn't applied to the blank's cells, or to those of the check against measurements. The blank's layer has as many cations as this one. What HSE06 adds to the blank is taken from a blank with eight.", "check_against_measurements": "At this dose the method failed its check. With La, Al and Y, mean shifts from the blank were 0.37 V off, where predicting no shift gives 0.29, though the three came out in the measured order. From the stack with no layer, which wasn't the check's zero, they were 0.20 V off. The measured values were interpolated or scaled from other doses, and the other elements and quantities are unchecked at this one. No measured shift was compared for W.", "limits": "There is no silicon channel, gate metal or fixed charge, and the layer was put at the interface by hand. The potentials have no explicit long-range electrostatics. PET-MAD's energies favour large dipoles more than r²SCAN's do, so it probably exaggerates differences between layers. The slab's free faces can set its gap. The melt's height is fixed by an assumed volume for each oxide, which the added thickness mostly repeats.", "zero_of_the_shifts": "The blank only adds HfO₂ to HfO₂, which should shift nothing, yet its vacuum step lies 0.41 ± 0.05 V from that of the stack with no layer, for an unknown cause. So the zero of these shifts is unsure by about that much, and those from the blank were mostly more negative than the measured ones. This layer's mean shift is negative from the blank and positive from the stack with no layer, so the calculation doesn't show which way it moves a threshold.", "threshold_shift_of_all_cells_V": {"mean": -0.392, "standard_error": 0.086, "cells": 108, "mean_from_the_stack_with_no_layer": 0.01}, "r2SCAN": {"vacuum_step_hafnia_less_silica_eV": -1.013, "slab_gap_eV": 2.552, "highest_filled_state_shares": {"O": 0.95, "Si": 0.0, "Hf": 0.05, "W": 0.0}, "lowest_empty_state_shares": {"O": 0.4, "Si": 0.0, "Hf": 0.01, "W": 0.59}, "threshold_shift_V": -0.056, "largest_force_left_eV_per_angstrom": 0.119, "dopants": {"W": {"effective_coordination_number": 4.6, "oxygen_bond_angstrom": 1.838, "share_of_its_oxygens_on_Si": 0.09, "share_of_its_oxygens_on_Hf": 0.33}}, "strongest_Bragg_peak_of_the_outermost": {"Hf": 1.0, "Si": 0.58}, "fewest_bonds_to_cut_to_part_the_films": 4, "Si_O_Si_bridges": 46, "oxygens_on_one_Si": 4, "O_O_bonds": 0}, "HSE06_on_that_structure": {"vacuum_step_hafnia_less_silica_eV": -1.101, "slab_gap_eV": 3.587}, "structure_from_the_learned_potentials": {"cell_angstrom": [10.5, 10.5, 33.0], "elements": "O O Si O Si O Si O O O O Si O Si O O Si O O O O O O Si O O O O Si O O O Si Si Si O O Si O O Si O Si O O Si Si O O Si O Si Si O Si Si O O O O O O O O O O O Si O O Si Si O O Hf Hf O O O Hf Hf O O O O Hf Hf O Hf O Hf Hf O O O O O O O Hf Hf O O O O O O O O O Hf Hf O O O Hf Hf O O Hf O Hf O O O O Hf O Hf Hf O Hf Hf O O O O O Hf O Hf O O O W O O O O O W O O O O O O O O O W W O O W O W O W O O O O W O O W W O O O W O O O O O O O W O O", "tags": "000011001110110101010000001100001000010110110011101011110100011001001010111221221112122122212111212211112111122112121222212221112221122212121221111111111111111111111111111111111111111111111111", "positions_angstrom": [[2.664, 7.051, 7.564], [5.564, 3.476, 8.035], [6.219, 0.589, 7.065], [2.446, 10.055, 8.975], [4.288, 4.067, 11.901], [8.014, 10.156, 10.449], [6.163, 3.412, 6.534], [1.375, 8.033, 5.531], [9.488, 1.984, 14.662], [6.692, 6.669, 10.212], [7.801, 8.944, 12.969], [8.824, 4.387, 7.353], [4.84, 5.614, 11.968], [6.362, 1.938, 12.243], [7.292, 1.156, 8.177], [0.741, 5.414, 11.174], [5.41, 6.345, 6.041], [4.128, 7.101, 9.927], [6.736, 7.254, 5.732], [0.221, 10.028, 10.243], [0.376, 8.959, 7.782], [8.032, 5.595, 8.033], [9.531, 3.603, 8.593], [0.558, 3.048, 8.615], [3.46, 4.846, 8.613], [6.916, 9.828, 6.33], [5.237, 3.014, 12.744], [6.455, 1.832, 10.611], [0.179, 8.973, 6.184], [4.008, 6.889, 5.347], [3.392, 2.081, 8.635], [5.607, 4.732, 5.717], [1.16, 3.887, 11.528], [7.649, 8.38, 6.523], [3.836, 6.4, 8.491], [9.908, 4.815, 6.212], [5.872, 1.86, 6.068], [9.496, 0.286, 10.87], [5.21, 6.528, 7.64], [1.213, 7.754, 10.038], [9.42, 2.12, 13.025], [7.77, 8.082, 8.133], [5.304, 6.907, 11.06], [9.296, 6.79, 9.891], [9.162, 8.438, 5.885], [3.307, 0.58, 8.013], [7.887, 6.794, 9.109], [9.79, 0.653, 12.416], [0.019, 3.213, 12.505], [0.934, 4.253, 6.106], [2.668, 3.925, 12.189], [4.21, 3.451, 8.899], [7.61, 1.126, 9.745], [5.996, 0.407, 12.704], [1.107, 9.167, 9.212], [6.2, 9.324, 12.973], [0.987, 2.714, 5.485], [4.553, 3.523, 10.432], [1.383, 4.032, 7.636], [1.86, 5.415, 5.473], [4.829, 0.07, 7.761], [1.171, 3.062, 10.117], [9.114, 1.7, 10.112], [2.594, 0.757, 6.558], [7.766, 3.491, 6.553], [7.845, 2.424, 12.736], [0.278, 0.039, 5.678], [2.464, 6.873, 5.944], [5.449, 8.259, 11.995], [0.528, 1.597, 7.866], [0.102, 6.846, 10.82], [1.073, 1.298, 6.337], [5.023, 3.768, 23.736], [4.89, 9.788, 20.036], [8.659, 5.232, 23.588], [2.45, 8.729, 27.232], [0.98, 8.732, 25.839], [5.079, 1.714, 22.307], [8.951, 8.74, 25.632], [2.452, 1.727, 27.232], [8.746, 8.792, 23.465], [10.113, 1.789, 22.002], [7.535, 0.06, 23.418], [1.305, 10.48, 27.653], [8.185, 1.909, 17.932], [2.452, 5.225, 27.23], [10.368, 3.478, 26.116], [2.097, 1.764, 21.952], [7.705, 5.231, 27.216], [3.75, 6.978, 27.602], [5.114, 6.98, 26.126], [3.397, 1.58, 23.494], [3.748, 10.478, 27.607], [5.515, 3.714, 20.644], [10.292, 8.717, 22.155], [4.909, 8.751, 22.106], [8.951, 1.73, 25.634], [8.162, 6.177, 18.474], [0.983, 5.228, 25.833], [5.112, 10.479, 26.129], [3.465, 5.386, 23.407], [10.044, 0.032, 23.95], [4.709, 10.425, 24.025], [10.069, 6.971, 24.013], [3.697, 8.733, 25.646], [7.392, 8.676, 21.817], [7.619, 7.013, 23.73], [2.48, 3.513, 23.696], [4.384, 6.2, 21.751], [6.227, 8.731, 25.833], [5.116, 3.479, 26.126], [0.928, 3.474, 22.305], [10.132, 3.425, 24.005], [6.229, 1.728, 25.84], [2.734, 0.854, 17.885], [10.37, 6.98, 26.115], [3.467, 8.72, 23.561], [9.002, 6.983, 27.584], [6.559, 10.478, 27.651], [7.704, 8.731, 27.218], [8.955, 5.232, 25.631], [6.164, 7.046, 22.306], [1.304, 3.48, 27.653], [9.0, 10.482, 27.595], [3.701, 1.726, 25.646], [2.218, 10.324, 23.449], [0.757, 0.104, 21.95], [0.905, 3.767, 20.194], [7.706, 1.728, 27.222], [10.366, 10.482, 26.119], [3.749, 3.475, 27.602], [3.822, 7.955, 20.342], [8.8, 1.709, 23.523], [6.229, 5.231, 25.832], [6.56, 3.483, 27.647], [1.307, 6.977, 27.648], [2.374, 8.302, 21.642], [8.999, 3.481, 27.587], [0.782, 6.919, 22.334], [3.701, 5.226, 25.646], [6.236, 10.412, 21.784], [0.983, 1.731, 25.837], [6.561, 6.982, 27.646], [7.452, 2.059, 21.841], [1.477, 5.326, 19.495], [7.905, 9.32, 17.959], [0.446, 6.546, 20.21], [6.096, 7.542, 17.073], [2.594, 8.56, 13.825], [5.394, 10.059, 17.188], [8.792, 7.499, 13.646], [6.934, 0.583, 19.873], [5.902, 7.142, 19.955], [5.809, 9.181, 14.588], [3.008, 6.349, 19.382], [10.232, 0.434, 17.908], [1.478, 6.773, 15.828], [9.406, 3.926, 16.457], [7.56, 3.42, 23.834], [1.362, 10.357, 20.022], [1.238, 9.922, 18.26], [4.697, 3.224, 19.0], [7.002, 5.1, 22.131], [1.256, 4.155, 15.074], [8.412, 2.394, 16.142], [7.65, 0.363, 15.834], [6.842, 9.299, 16.147], [8.019, 8.123, 15.402], [6.478, 6.398, 18.401], [10.012, 5.194, 22.183], [4.914, 6.979, 24.029], [2.045, 5.245, 21.862], [3.192, 9.09, 18.599], [6.248, 3.323, 22.356], [3.119, 3.881, 18.736], [2.267, 6.984, 23.82], [0.289, 5.214, 15.959], [1.457, 8.46, 15.095], [10.326, 8.729, 14.453], [5.136, 2.058, 17.692], [9.361, 10.328, 20.326], [4.294, 0.254, 18.523], [0.823, 5.206, 17.791], [6.969, 3.072, 15.608], [0.57, 8.347, 18.224], [9.708, 6.102, 14.793], [7.681, 6.29, 13.204], [1.772, 9.764, 16.282], [5.725, 4.738, 18.204], [8.443, 0.248, 18.918], [10.042, 7.439, 12.247], [4.207, 1.651, 19.883]]}, "structure_after_r2SCAN": {"cell_angstrom": [10.5, 10.5, 33.0], "elements": "O O Si O Si O Si O O O O Si O Si O O Si O O O O O O Si O O O O Si O O O Si Si Si O O Si O O Si O Si O O Si Si O O Si O Si Si O Si Si O O O O O O O O O O O Si O O Si Si O O Hf Hf O O O Hf Hf O O O O Hf Hf O Hf O Hf Hf O O O O O O O Hf Hf O O O O O O O O O Hf Hf O O O Hf Hf O O Hf O Hf O O O O Hf O Hf Hf O Hf Hf O O O O O Hf O Hf O O O W O O O O O W O O O O O O O O O W W O O W O W O W O O O O W O O W W O O O W O O O O O O O W O O", "tags": "000011001110110101010000001100001000010110110011101011110100011001001010111221221112122122212111212211112111122112121222212221112221122212121221111111111111111111111111111111111111111111111111", "positions_angstrom": [[2.664, 7.051, 7.564], [5.564, 3.476, 8.035], [6.219, 0.589, 7.065], [2.446, 10.055, 8.975], [4.342, 4.067, 11.892], [8.025, 10.168, 10.438], [6.163, 3.412, 6.534], [1.375, 8.033, 5.531], [9.698, 2.03, 14.615], [6.736, 6.659, 10.214], [7.932, 8.949, 12.882], [8.824, 4.387, 7.353], [4.899, 5.611, 11.96], [6.438, 1.955, 12.233], [7.292, 1.156, 8.177], [0.796, 5.402, 11.106], [5.41, 6.345, 6.041], [4.164, 7.096, 9.927], [6.736, 7.254, 5.732], [0.226, 9.961, 10.254], [0.376, 8.959, 7.782], [8.032, 5.595, 8.033], [9.531, 3.603, 8.593], [0.558, 3.048, 8.615], [3.46, 4.846, 8.613], [6.916, 9.828, 6.33], [5.297, 3.016, 12.731], [6.545, 1.902, 10.602], [0.179, 8.973, 6.184], [4.008, 6.889, 5.347], [3.392, 2.081, 8.635], [5.607, 4.732, 5.717], [1.218, 3.89, 11.49], [7.649, 8.38, 6.523], [3.836, 6.4, 8.491], [9.908, 4.815, 6.212], [5.872, 1.86, 6.068], [9.521, 0.266, 10.854], [5.21, 6.528, 7.64], [1.277, 7.721, 9.98], [9.502, 2.132, 12.994], [7.77, 8.082, 8.133], [5.351, 6.91, 11.055], [9.34, 6.798, 9.857], [9.162, 8.438, 5.885], [3.307, 0.58, 8.013], [7.917, 6.795, 9.105], [9.838, 0.662, 12.385], [0.067, 3.234, 12.448], [0.934, 4.253, 6.106], [2.72, 3.933, 12.155], [4.21, 3.451, 8.899], [7.654, 1.138, 9.732], [6.09, 0.41, 12.638], [1.124, 9.148, 9.2], [6.337, 9.334, 12.93], [0.987, 2.714, 5.485], [4.586, 3.519, 10.423], [1.383, 4.032, 7.636], [1.86, 5.415, 5.473], [4.829, 0.07, 7.761], [1.213, 3.046, 10.094], [9.175, 1.675, 10.071], [2.594, 0.757, 6.558], [7.766, 3.491, 6.553], [7.914, 2.427, 12.759], [0.278, 0.039, 5.678], [2.464, 6.873, 5.944], [5.543, 8.246, 12.004], [0.528, 1.597, 7.866], [0.158, 6.836, 10.77], [1.073, 1.298, 6.337], [5.298, 4.008, 23.534], [4.996, 10.041, 19.945], [8.935, 5.409, 23.359], [2.702, 8.914, 26.995], [1.231, 8.918, 25.601], [5.316, 1.955, 22.12], [9.202, 8.926, 25.394], [2.704, 1.913, 26.994], [9.001, 8.96, 23.245], [10.35, 1.988, 21.765], [7.784, 0.246, 23.251], [1.556, 10.666, 27.415], [8.454, 2.079, 17.923], [2.703, 5.411, 26.992], [10.62, 3.664, 25.879], [2.334, 1.904, 21.696], [7.956, 5.416, 26.979], [4.001, 7.163, 27.364], [5.366, 7.165, 25.889], [3.608, 1.744, 23.251], [4.0, 10.664, 27.37], [5.808, 3.903, 20.427], [10.545, 8.877, 21.934], [5.148, 8.849, 21.908], [9.203, 1.915, 25.397], [8.458, 6.348, 18.303], [1.234, 5.413, 25.596], [5.364, 10.665, 25.891], [3.725, 5.544, 23.166], [10.297, 0.22, 23.695], [4.999, 10.587, 23.705], [10.319, 7.148, 23.77], [3.948, 8.919, 25.409], [7.618, 8.862, 21.661], [7.876, 7.176, 23.538], [2.733, 3.678, 23.408], [4.673, 6.303, 21.545], [6.478, 8.916, 25.595], [5.367, 3.664, 25.888], [1.159, 3.638, 22.032], [10.38, 3.612, 23.761], [6.48, 1.913, 25.602], [2.93, 1.025, 17.726], [10.621, 7.165, 25.877], [3.688, 8.858, 23.333], [9.253, 7.168, 27.347], [6.81, 10.663, 27.413], [7.955, 8.916, 26.98], [9.206, 5.417, 25.394], [6.433, 7.19, 22.11], [1.556, 3.665, 27.415], [9.251, 10.668, 27.357], [3.952, 1.912, 25.408], [2.47, 10.478, 23.214], [0.98, 0.283, 21.704], [1.128, 3.912, 19.947], [7.958, 1.914, 26.984], [10.618, 10.668, 25.882], [4.0, 3.66, 27.364], [4.089, 8.126, 20.121], [9.05, 1.899, 23.296], [6.48, 5.416, 25.594], [6.811, 3.668, 27.41], [1.558, 7.162, 27.41], [2.649, 8.424, 21.431], [9.251, 3.666, 27.35], [1.034, 7.095, 22.089], [3.952, 5.411, 25.408], [6.382, 10.554, 21.753], [1.234, 1.916, 25.6], [6.812, 7.167, 27.408], [7.705, 2.265, 21.644], [1.795, 5.497, 19.37], [8.124, 9.41, 17.883], [0.721, 6.742, 19.971], [6.339, 7.674, 16.911], [2.84, 8.743, 13.562], [5.635, 10.199, 17.111], [8.96, 7.558, 13.645], [7.15, 0.656, 19.788], [6.18, 7.328, 19.777], [6.024, 9.258, 14.562], [3.315, 6.524, 19.161], [10.434, 0.468, 17.712], [1.847, 6.863, 15.53], [9.803, 4.004, 16.412], [7.799, 3.607, 23.651], [1.568, 10.39, 19.793], [1.475, 10.005, 18.013], [4.978, 3.42, 18.808], [7.324, 5.276, 21.894], [1.547, 4.243, 14.902], [8.733, 2.552, 16.125], [7.87, 0.533, 15.8], [7.081, 9.46, 16.099], [8.31, 8.306, 15.346], [6.772, 6.554, 18.239], [10.297, 5.372, 21.95], [5.152, 7.147, 23.806], [2.318, 5.408, 21.54], [3.45, 9.244, 18.381], [6.517, 3.528, 22.165], [3.397, 4.076, 18.563], [2.503, 7.118, 23.583], [0.65, 5.336, 15.824], [1.767, 8.587, 14.884], [10.611, 8.792, 14.305], [5.388, 2.201, 17.529], [9.637, 10.54, 20.192], [4.485, 0.464, 18.387], [1.204, 5.396, 17.609], [7.33, 3.306, 15.588], [0.871, 8.408, 17.89], [9.948, 6.206, 14.771], [7.844, 6.327, 13.301], [2.083, 9.92, 16.055], [6.022, 4.906, 17.982], [8.647, 0.387, 18.819], [10.151, 7.45, 12.193], [4.413, 1.878, 19.702]]}, "notes_on_the_results": {"note": "This is one small cell. Its step scatters from cell to cell by 0.6 to 1.2 V, depending on the layer, so only the mean of many is a prediction. A state's shares are as the DFT code divides it among the atoms, and another division would give other shares. In 25 of the 108 cells in the mean, cutting 3 bonds or fewer would part the two films. The other 83 have a mean shift of −0.36 ± 0.10 V."}, "run_times": ["melt and quench of 2 cells with the learned potential PET-MAD, 64 runs (192 atoms): 2,823 to 6,207 s each on 4 vCPUs (AMD EPYC, Intel Xeon).", "r²SCAN relaxation, 128 runs (192 atoms): 179 to 1,510 s each on 16 vCPUs (AMD EPYC, Intel Xeon).", "HSE06 single point, 4 runs (192 atoms): 663 to 1,367 s each on 16 vCPUs (AMD EPYC, Intel Xeon)."]}